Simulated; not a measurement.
{"formula": "Ag3InGa9", "space_group": "C2/m", "property": "optical response and colour of a metal", "method": {"name": "r²SCAN", "program": "dft", "known_error": "In our tests on 21 metals, its reflectance near 633 nm missed the measured one by 4 percentage points in the median, but by 19 to 28 in copper, TiN and AuAl₂, and in an earlier test by 38 in VN."}, "notes": ["The spectrum is that of independent particles, without local fields or spin–orbit coupling. The free electrons' damping isn't calculated, but taken as 0.1 eV. The transitions between bands are smeared by 0.1 eV, and their lifetimes, which would smooth peaks and dips, are left out.", "A reflectance is a flat surface's at normal incidence, and the colour is that of its mirror reflection in daylight. They and ε are means over polarisations. The film is free-standing and has that mean ε, and the sunlight is AM1.5G. The sphere is far smaller than the wavelength, and a value for a range is a mean over photon energy.", "r²SCAN puts the filled d bands of Ag too high, so any transitions from them begin too low, in a true metal by some tenths of an eV.", "The lowest plasmon is taken as the first energy at which ε₁ rises through zero with an ε₂ under 2, or under 5 if that zero is sharp. The strongest peak of energy loss can lie far higher. Over 8 eV ε₁ often grazes zero, so the plasmon can be many eV wide, and another zero could have counted. Its energy hasn't been tested against measurement."], "caution": "The crystal's structure or ground state is in some doubt; see the notes after the results.", "structure": {"cell": {"a": 5.337, "b": 15.674, "c": 6.588, "beta": 114.63}, "sites": [["Ag", "2a", 0, 0, 0], ["Ag", "4f", 0.25, 0.25, 0.5], ["In", "2d", 0, 0.5, 0.5], ["Ga", "2b", 0, 0.5, 0], ["Ga", "8j", 0.1218, 0.1161, 0.7239], ["Ga", "8j", 0.1867, 0.3224, 0.8582]], "relaxed_in": "r²SCAN", "starting_structure": "a calculated one from the Alexandria database"}, "values": {"unscreened_plasma_energy_of_free_electrons_eV": 6.22, "least_unscreened_plasma_energy_over_polarisations_eV": 5.69, "polarisation_of_plasmon_and_onset": "in the direction in which the crystal conducts best", "lowest_plasmon_eV": 12.71, "interband_onset_eV": null, "reflectance_percent": {"450 nm": 84, "550 nm": 85, "633 nm": 85, "650 nm": 85}, "permittivity_at_633_nm": {"ε1": -39, "ε2": 26}, "interband_ε2": {"0.5 eV": 187, "0.75 eV": 140, "1 eV": 103, "1.25 eV": 73, "1.5 eV": 49, "2 eV": 24, "3 eV": 7.9, "5 eV": 2.3}, "plasmonic_quality_−ε1/ε2_at_633_nm": 1.5, "colour_CIELAB": {"L*": 94, "a*": 0, "b*": 1, "C*": 1}, "sunlight_absorbed_by_an_opaque_piece_percent": 15, "daylight_through_a_10_nm_film_percent": 12, "width_of_hyperbolic_range_eV": 0.0, "absorption_of_a_small_sphere_in_water_um2_per_um3": {"400 to 700 nm": 5.4, "700 to 1350 nm": 1.3}, "mean_interband_ε2_from_800_to_2500_nm": 105}, "ground_state": {"method": "r²SCAN", "program": "dft", "energy_above_hull_meV_per_atom": 166, "magnetic_order": "none"}, "notes_on_the_results": {"notes": ["The free electrons' plasma energy is 6.22 eV (6.8 at 54° from a, 6.1 at 30° from c and 5.7 along b). The plasmon is given for light polarised in the direction in which the crystal conducts best. With the transitions between bands, the lowest plasmon lies at 12.71 eV, where that polarisation's ε₁ rises through zero and ε₂, with the free electrons' part, is 0.41.", "For light polarised in the direction in which the crystal conducts best, the ε₂ of the transitions between bands is already over 1 at 0.3 eV, the lowest energy that is looked at, so no onset is given. A clear window, in which it stays under 1 just above the plasmon, is looked for only where the plasmon lies under 5 eV.", "At 633 nm, depending on the polarisation, the reflectance runs from 83 to 87%, a contrast of 4 points.", "The absorption of a small sphere of it in water has no strong, clear peak between 0.5 and 5 eV, but rises to 121 μm² per μm³ by 5 eV. The sphere's plasmon needs ε₁ near −3.5 and a small ε₂.", "The remaining notes are on the crystal's structure and ground state.", "Started from a learned potential's guess instead, DFT relaxes the crystal into another form, with space group C2/m and 18.79 Å³ per atom, which is 11 meV per atom lower, and which the energy above the hull doesn't count."]}, "run_times": {"this_property": ["r²SCAN single point with independent-particle optics (13 atoms, 270 k-points, 169 bands, k·p interpolation between the k-points): 2.0 min on 16 vCPUs (Intel Xeon)."]}}